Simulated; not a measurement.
{"formula": "Eu", "space_group": "Im-3m", "property": "the elastic constants, and the bulk, shear and Young's moduli", "method": {"name": "small strains, starting from the crystal as relaxed in revPBE+D3", "program": "our DFT code", "run_in": "revPBE+D3", "as_run": ["Our DFT code strained the relaxed crystal, in revPBE+D3."], "in_general": "The cell is strained slightly along each independent direction, its atoms are relaxed, and the elastic constants are read from the stresses, in the ground state's own method and magnetic order. The moduli are Hill's means for a dense polycrystal at 0 K. They say how a perfect crystal gives at first, and nothing of when it yields or breaks. Our DFT code, VASP or ABINIT gives the forces and stresses, and our own scripts fit the constants to them. Outside our DFT code they also relax the atoms, and they correct VASP's stress for its cutoff."}, "notes": ["Our DFT code strained the relaxed crystal, in revPBE+D3."], "caution": "Some of these results are doubtful; see the notes after them.", "values": {"bulk_modulus_in_GPa": 15, "shear_modulus_in_GPa": 9, "Young's_modulus_in_GPa": 22}, "structure": {"cell": {"a": 4.283}, "sites": [["Eu", "2a", 0, 0, 0]], "relaxed_in": "revPBE+D3", "starting_structure": "a measured one from the Crystallography Open Database"}, "notes_on_the_results": {"notes": ["Elastic constants in GPa (atoms relaxed under strains of about 2%, averaged over magnetic domains): C₁₁ = 17.7, C₁₂ = 13.0, C₄₄ = 19.5.", "A polycrystal, by Hill's mean: bulk modulus 14.6 GPa, shear modulus 8.8 GPa, Young's modulus 22.0 GPa, Poisson's ratio 0.25. The crystal is so anisotropic that the mean is only a rough guide, since Reuss's and Voigt's bounds put the shear modulus between 5.0 and 12.6 GPa."]}, "run_times": {"this_calculation": ["Our DFT code, revPBE+D3 relaxation in a fixed cell for the elastic constants, 7 runs (4 atoms, 2,400 k-points, spin-polarised): from 51 s (1 step) to 5.2 min (6 steps) on 16 vCPUs, summing to 14 min."]}}